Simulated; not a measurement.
{"formula": "Ba5CrN5", "space_group": "C2/m", "property": "surface energy and band edges", "of": {"face": "(1 1 0)", "termination": "N, with Ba at 0.39 Å and Ba at 0.53 Å beneath it as cut"}, "method": {"name": "r²SCAN+rVV10 on a slab, with HSE06 for the band edges that are marked so", "program": "dft", "known_error": "In our tests on ten faces, ionisation energies were on average 0.4 eV off in HSE06 and 0.8 in r²SCAN, and up to 1.1 and 1.7 too low (MgO), and seven faces' affinities 0.3 and 0.4 eV off on average, and up to 0.9 and 1.2; the surface energy is untested."}, "notes": ["The band edges given are the crystal's own.", "The surface stress is rough: in our test on one face of a metal, it went from 0.8 to 1.9 N/m with the mesh and the thickness.", "The cut breaks 14.0 Ba–N (2.70 to 2.89 Å) bonds per nm², for the two new faces together.", "The slab is bare and stoichiometric. A learned potential (PET-OMat) chose its cut and starting positions, from which r²SCAN+rVV10 relaxed it, with its middle held. A reconstruction may have been missed."], "caution": "Some of these results are doubtful; see the notes after them.", "structure": {"cell": {"a": 10.524, "b": 11.676, "c": 9.368, "beta": 111.1}, "sites": [["Ba", "4i", 0.0758, 0, 0.2019], ["Ba", "4i", 0.3363, 0, 0.0065], ["Ba", "4i", 0.3873, 0, 0.6157], ["Ba", "8j", 0.1705, 0.2647, 0.7562], ["Cr", "4g", 0, 0.2424, 0], ["N", "4i", 0.3496, 0, 0.3111], ["N", "8j", 0.0589, 0.3281, 0.1622], ["N", "8j", 0.1299, 0.1535, 0.9922]], "relaxed_in": "r²SCAN+rVV10", "starting_structure": "a calculated one from the Materials Project", "slab": {"atoms": 66, "thickness_A": 22.5, "surface_cell": {"a": 7.86, "b": 9.37, "gamma": 103.9}}}, "values": {"surface_energy_J_per_m2": 0.78, "ionisation_energy_eV": 2.3, "electron_affinity_eV": 2.09, "ionisation_energy_hse06_eV": 2.32, "electron_affinity_hse06_eV": 1.86, "work_function_eV": 2.16, "gap_at_face_eV": 0.0, "tensile_surface_stress_averaged_over_directions_N_per_m": 0.3, "outer_atoms_move_out_from_slab_middle_A": {"N": -0.33}}, "ground_state": {"method": "r²SCAN+rVV10", "program": "dft", "energy_above_hull_meV_per_atom": 0, "magnetic_order": "none"}, "notes_on_the_results": {"notes": ["The face has states of its own at the Fermi level. Moments or a larger reconstruction could open a gap and lower the energy.", "HSE06 was run on a mesh that is coarse for a slab with no gap, so its band edges are less sure.", "The remaining notes are on the crystal's structure and ground state.", "In r²SCAN+rVV10, a gap as narrow as this crystal's is often half the real one, or less."]}, "run_times": {"this_property": ["The learned potential PET-OMat, first guess at the structure, which DFT may not use (22 atoms): 11 s on 4 vCPUs (AMD EPYC).", "The learned potential PET-OMat, screening and relaxations of candidate slabs, 3 runs (at most 128 atoms): from 2.3 min (1 face) to 7.5 min (14 faces) on 16 vCPUs (AMD EPYC), summing to 13 min.", "r²SCAN+rVV10 relaxation in a fixed cell, 9 runs (cell with vacuum): from 32 s (44 atoms, 9 k-points, 5 steps) to 2.2 min (66 atoms, 20 k-points, 6 steps) on 16 vCPUs, summing to 10 min.", "r²SCAN+rVV10 single point, 12 runs: from 14 s (44 atoms, 9 k-points, cell with vacuum) to 2.6 min (66 atoms, 42 k-points, cell with vacuum) on 16 vCPUs (AMD EPYC), summing to 14 min.", "HSE06 single point with band energies, 4 runs (22 atoms, 45 k-points): from 36 s (bands at 3 k-points) to 41 s (bands at 17 k-points) on 32 vCPUs (AMD EPYC), summing to 2.5 min.", "HSE06 single point (22 atoms, 45 k-points): 27 s on 32 vCPUs (AMD EPYC).", "HSE06 single point, 3 runs (44 atoms, cell with vacuum): from 99 s to 2.6 min (both of those: 9 k-points) on 16 vCPUs (AMD EPYC), summing to 6.2 min.", "r²SCAN+rVV10 single point with band energies (22 atoms, 45 k-points, bands at 1 k-point): 10 s on 16 vCPUs (AMD EPYC).", "Together these used 13 vCPU-hours.", "These runs were for 3 cuts of its faces together."]}}